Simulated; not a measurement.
{"formula": "TiPd5Sn", "space_group": "P4/mmm", "property": "electric field gradients and quadrupole couplings", "method": {"name": "r²SCAN", "program": "our DFT code", "known_error": "In our tests on 74 crystals, 83 quadrupole couplings of various elements lay typically 10% from the measured ones, and within 25% four times in five, though small ones can be far off."}, "notes": ["The gradients are for atoms at rest. Vzz is the tensor's principal value of largest size. A coupling is the size of eQVzz/h, for the isotope's tabulated quadrupole moment Q (Stone, IAEA, INDC(NDS)-0833, 2021). A site's number counts its element's sites in the structure's order.", "Spin–orbit coupling is left out, which can move the gradients at and beside Sn. In our tests it moved some heavy elements' by next to nothing, and Bi's in Bi₂Se₃ by over half."], "caution": "Some of these results are doubtful; see the notes after them.", "structure": {"cell": {"a": 3.961, "c": 7.401}, "sites": [["Ti", "1a", 0, 0, 0], ["Pd", "1c", 0.5, 0.5, 0], ["Pd", "4i", 0, 0.5, 0.2534], ["Sn", "1d", 0.5, 0.5, 0.5]], "relaxed_in": "r²SCAN", "starting_structure": "a guess, made by putting other elements into a structure that a learned potential had relaxed, and scaling its cell"}, "values": {"sites": {"Ti": {"Vzz_1e21_V_per_m2": -0.32, "asymmetry": 0.0, "Vzz_axis": "along c", "isotope": "49Ti", "quadrupole_coupling_size_MHz": 1.93, "highest_NQR_line_MHz": 0.413}, "Pd1": {"Vzz_1e21_V_per_m2": -7.34, "asymmetry": 0.0, "isotope": "105Pd", "quadrupole_coupling_size_MHz": 117, "highest_NQR_line_MHz": 35.1}, "Pd2": {"Vzz_1e21_V_per_m2": -6.2, "asymmetry": 0.6, "isotope": "105Pd", "quadrupole_coupling_size_MHz": 99.0, "highest_NQR_line_MHz": 28.0}, "Sn": {"Vzz_1e21_V_per_m2": -7.98, "asymmetry": 0.0}}}, "ground_state": {"method": "r²SCAN", "program": "our DFT code", "energy_above_hull_meV_per_atom": 27, "magnetic_order": "none"}, "notes_on_the_results": {"notes": ["The gradient at Pd1 and Pd2 is what is left of large parts that cancel. In our repeats of gradients over 0.3 × 10²¹ V/m² that passed our other checks, our DFT code's and VASP's sizes differed by over a quarter at 3 of 36 sites of Pd and 12 of 55 of Pt.", "At Pd1, Pd2 and Sn, a coarser mesh of k-points may change the gradient by up to a quarter, or by 0.04 × 10²¹ V/m² where it is small."]}, "run_times": {"this_property": ["Our DFT code, r²SCAN single point with electric field gradients (7 atoms, 3,388 k-points): 19 s on 16 vCPUs (AMD EPYC).", "Our DFT code, r²SCAN single point with electric field gradients (7 atoms, 1,536 k-points): 24 s on 4 vCPUs (AMD EPYC).", "Together these used 6.7 vCPU-minutes."]}}